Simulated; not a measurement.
{"formula": "PtSiP", "space_group": "P2_1", "property": "effective masses", "method": {"name": "r²SCAN without spin–orbit coupling or phonons, as the bare bands' conductivity masses, averaged over each edge's carriers at 300 K", "program": "The DFT code and BoltzTraP2 26.3.1"}, "notes": ["A carrier's mass is the harmonic mean over directions.", "The distance to the next band is the least at one k-point, among the states within 0.1 eV of the edge.", "Coordinates of k are in the reciprocal axes of the conventional cell."], "caution": "Some of these results are doubtful; see the notes after them.", "structure": {"cell": {"a": 5.906, "b": 5.948, "c": 6.013, "beta": 113.26}, "sites": [["Pt", "2a", 0.2272, 0, 0.4615], ["Pt", "2a", 0.2355, 0.5007, 0.9592], ["Si", "2a", 0.1659, 0.875, 0.0603], ["Si", "2a", 0.3397, 0.3766, 0.381], ["P", "2a", 0.1671, 0.6203, 0.56], ["P", "2a", 0.3393, 0.119, 0.8779]], "relaxed_in": "r²SCAN", "starting_structure": "a calculated one from the Alexandria database"}, "values": {"electron_mass_mₑ": 0.73, "electron_masses_by_direction_mₑ": {"at 15° from the normal to the bc plane": 0.33, "across that direction": 1.9}, "electron_density_of_states_mass_mₑ": 1.7, "effective_density_of_conduction_states_at_300_K_per_cm3": 5.5e+19, "conduction_bottom_at": "near k = (0.03, 0, 0.2)", "distance_to_the_next_conduction_band_eV": 0.78, "hole_mass_mₑ": 0.33, "hole_masses_by_direction_mₑ": {"along b": 0.21, "along [10−1]": 0.29, "at 3° from [101]": 1.1}, "hole_density_of_states_mass_mₑ": 1.0, "effective_density_of_valence_states_at_300_K_per_cm3": 2.7e+19, "valence_top_at": "near k = (0.47, 0.46, −0.53)", "distance_to_the_next_valence_band_eV": 0.0}, "ground_state": {"method": "r²SCAN", "program": "dft", "energy_above_hull_meV_per_atom": 43, "magnetic_order": "none"}, "notes_on_the_results": {"notes": ["The gap of these bands, 0.20 eV, is well under HSE06's with spin–orbit coupling, 0.50, so a light band's mass is probably too light.", "A check of the slopes at some points suggests that the interpolation makes the holes about 9% too light.", "The remaining notes are on the crystal's structure and ground state.", "Another structure of this formula, one built by analogy with a form of PtSiSb, in space group Pbca, lies 8 meV per atom below the crystal.", "In r²SCAN, a gap as narrow as this crystal's is often half the real one, or less."], "on_the_method": {"known_error": "These bands' gap is far from HSE06's, which our tests don't cover, and a light band's mass can then be off by a factor of two or more."}}, "run_times": {"this_property": ["r²SCAN single point with band energies, 5 runs (12 atoms, 120 k-points): from 6 s (bands at 90 k-points) to 33 s (bands at 274 k-points) on 16 vCPUs, summing to 97 s.", "r²SCAN single point with band energies (12 atoms, 120 k-points, bands at 2 k-points): 18 s on 4 vCPUs (Intel Xeon).", "BoltzTraP2, band interpolation and Boltzmann transport (12 atoms, 4 bands, 569 irreducible k-points): 6 s on 4 vCPUs (AMD EPYC).", "Together these used 27 vCPU-minutes."]}}